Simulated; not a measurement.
{"formula": "Ba3Sr2Ga2", "space_group": "C2/m", "property": "relaxed structure and formation energy", "method": {"name": "r²SCAN", "program": "dft", "known_error": "On alloys and other crystals with few anions or none in our tests, it missed measured formation enthalpies by 0.05 eV per atom and volumes by 1.5% on average. Its competing phases and elements may have used any of our builds. Put on one zero, their energies agreed within 0.13 meV per atom in nine of ten, but about one magnetic run in fifty ended in another state."}, "notes": ["A learned potential took the relaxation's first steps, and DFT finished it. No distortion of lower symmetry was looked for, except any that an order of spins or orbitals brings, so the crystal may be unstable against one.", "The hull is built from a list of measured and predicted phases of these elements, in the same method. Most of those were relaxed by a learned potential and then loosely by DFT, which in a few left the potential's cell as it was.", "The states at the Fermi level are averaged over about 0.1 eV.", "A label such as Ba1 counts that element's sites, in the structure's order.", "The formation energy is relative to bcc Ba, fcc Sr (ferromagnetic in r²SCAN, unlike the real metal; the moments lower that metal by about 8 meV per Sr atom) and α-Ga.", "Our list of phases has no other structure of this formula, so none was compared."], "caution": "Some of these results are doubtful; see the notes after them.", "values": {"formation_energy_eV_per_atom": -0.248, "energy_above_hull_meV_per_atom": 53, "cohesive_energy_eV_per_atom": 2.44, "band_gap_eV": 0.0, "states_at_fermi_level_per_eV_per_atom": 0.74, "unenhanced_sommerfeld_coefficient_mJ_per_K2_per_mol_of_atoms": 1.74, "density_g_per_cm3": 3.85, "volume_Å3_per_atom": 44.74, "magnetic_order": "antiferromagnetic", "kind_of_order_is_decided_in_this_method": true, "net_moment_μB_per_formula_unit": 0.0, "dimensions_of_bonding": 3, "is_polar": false, "nearest_neighbours_Å": {"Sr–Ga": 3.28, "Ba–Ga": 3.49}, "neighbours": {"Ba1": "4 Ga at 3.52 Å, 2 Ba at 4.03 Å and 4 Sr at 4.28 Å", "Ba2": "3 Ga (2 at 3.49 and 1 at 3.71 Å), 6 Ba at 4.03 to 4.46 Å and 2 Sr at 4.38 Å", "Sr": "3 Ga (2 at 3.28 and 1 at 3.83 Å, the nearest two 84° apart), 4 Sr (2 at 4.02 and 2 at 4.39 Å) and 4 Ba (2 at 4.28 and 2 at 4.38 Å)", "Ga": "3 Sr (2 at 3.28 and 1 at 3.83 Å) and 5 Ba (2 at 3.49, 2 at 3.52 and 1 at 3.71 Å)"}, "lowest_mixture_of_other_formulas": [{"formula": "Sr8Ga7", "space_group": "P2_13", "share_of_atoms": 0.439, "formation_energy_eV_per_atom": -0.481, "structure_is_from": "the Materials Project"}, {"formula": "Ba13Sr2", "space_group": "P-1", "share_of_atoms": 0.388, "formation_energy_eV_per_atom": -0.022, "structure_is_from": "Alexandria"}, {"formula": "Ba8Ga7", "space_group": "P2_13", "share_of_atoms": 0.173, "formation_energy_eV_per_atom": -0.468, "structure_is_from": "the Materials Project"}], "energy_above_that_mixture_meV_per_atom": 53}, "structure": {"cell": {"a": 15.29, "b": 4.389, "c": 10.129, "beta": 112.88}, "sites": [["Ba", "2a", 0, 0, 0], ["Ba", "4i", 0.1218, 0, 0.4312], ["Sr", "4i", 0.3281, 0, 0.172], ["Ga", "4i", 0.3194, 0, 0.7893]], "relaxed_in": "r²SCAN", "before_relaxation": {"source": "a calculated one from the Alexandria database", "space_group": "C2/m", "cell": {"a": 15.276, "b": 4.366, "c": 10.276, "beta": 113.67}, "sites": [["Ba", "2a", 0, 0, 0], ["Ba", "4i", 0.1203, 0, 0.4326], ["Sr", "4i", 0.3295, 0, 0.1744], ["Ga", "4i", 0.319, 0, 0.7846]]}}, "notes_on_the_results": {"notes": ["DFT often gives a metal weak moments that the real one lacks, so this one's may not be real.", "In its magnetic order, a distortion strains the crystal by up to 0.4% and shifts atoms by up to 0.02 Å, which is averaged out in the structure that is given."]}, "run_times": {"relaxation_and_ground_state": ["The learned potential PET-MAD, first guess at the structure, which DFT may not use (7 atoms): 8 s on 4 vCPUs (AMD EPYC).", "r²SCAN single point, 8 runs (7 atoms): from 10 s (108 k-points, light settings) to 35 s (108 k-points, spin-polarised, light settings) on 4 vCPUs (AMD EPYC), summing to 3.0 min.", "r²SCAN single point, 4 runs (14 atoms, spin-polarised, light settings): from 17 s to 27 s (both of those: 60 k-points) on 16 vCPUs (AMD EPYC), summing to 88 s.", "r²SCAN relaxation, 6 runs: from 9 s (7 atoms, 135 k-points, 6 steps) to 94 s (14 atoms, 144 k-points, spin-polarised, 2 steps) on 16 vCPUs (AMD EPYC), summing to 4.7 min.", "r²SCAN single point with band energies (14 atoms, 144 k-points, bands at 238 k-points, spin-polarised): 2.6 min on 16 vCPUs (AMD EPYC).", "Together these used 2.6 vCPU-hours."]}}